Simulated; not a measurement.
{"formula": "Li2B24C", "space_group": "P-4n2", "property": "relaxed structure and formation energy", "method": {"name": "r²SCAN", "program": "dft", "known_error": "On alloys and other crystals with few anions or none in our tests, it missed measured formation enthalpies by 0.05 eV per atom and volumes by 1.5% on average. Its competing phases and elements may have used any of our builds. Put on one zero, their energies agreed within 0.13 meV per atom in nine of ten, but about one magnetic run in fifty ended in another state."}, "notes": ["A learned potential took the relaxation's first steps, and DFT finished it. No distortion of lower symmetry was looked for, except any that an order of spins or orbitals brings, so the crystal may be unstable against one.", "The hull is built from a list of measured and predicted phases of these elements, in the same method. Most of those were relaxed by a learned potential and then loosely by DFT, which in a few left the potential's cell as it was.", "The states at the Fermi level are averaged over about 0.1 eV.", "A label such as Li1 counts that element's sites, in the structure's order.", "The formation energy is relative to bcc Li, α-rhombohedral B and graphite.", "Our list of phases has no other structure of this formula, so none was compared."], "values": {"formation_energy_eV_per_atom": -0.119, "energy_above_hull_meV_per_atom": 14, "cohesive_energy_eV_per_atom": 6.02, "band_gap_eV": 0.0, "states_at_fermi_level_per_eV_per_atom": 0.18, "unenhanced_sommerfeld_coefficient_mJ_per_K2_per_mol_of_atoms": 0.43, "density_g_per_cm3": 2.42, "volume_Å3_per_atom": 7.25, "magnetic_order": "none", "dimensions_of_bonding": 3, "is_polar": false, "nearest_neighbours_Å": {"B–C": 1.65, "B–B": 1.7, "Li–B": 2.02}, "neighbours": {"Li1": "12 B (4 at 2.21, 4 at 2.25 and 4 at 2.43 Å) and 2 C at 2.49 Å", "Li2": "8 B (4 at 2.02 and 4 at 2.41 Å) [4 more B at 2.66 Å]", "B1 and B3": "6 B at 1.70 to 1.88 Å and 1 Li at 2.21 to 2.25 Å", "B2": "6 B at 1.78 to 1.92 Å and 1 Li at 2.41 Å", "B4": "6 B at 1.74 to 1.98 Å and 1 Li at 2.02 Å", "B5": "1 C at 1.65 Å, 5 B at 1.77 to 1.82 Å and 1 Li at 2.43 Å", "B6": "6 B at 1.74 to 1.81 Å", "C": "4 B at 1.65 Å and 2 Li at 2.49 Å"}, "lowest_mixture_of_other_formulas": [{"formula": "LiB15", "space_group": "Imma", "share_of_atoms": 0.704, "formation_energy_eV_per_atom": -0.086, "structure_is_by_analogy": true}, {"formula": "LiB6C", "space_group": "Amm2", "share_of_atoms": 0.185, "formation_energy_eV_per_atom": -0.274, "structure_is_from": "the Materials Project"}, {"formula": "LiB13C2", "space_group": "Imma", "share_of_atoms": 0.111, "formation_energy_eV_per_atom": -0.199, "structure_is_from": "the Materials Project"}], "energy_above_that_mixture_meV_per_atom": 14}, "structure": {"cell": {"a": 8.862, "c": 4.988}, "sites": [["Li", "2a", 0, 0, 0], ["Li", "2c", 0, 0.5, 0.25], ["B", "8i", 0.0774, 0.2377, 0.9168], ["B", "8i", 0.0794, 0.3282, 0.5966], ["B", "8i", 0.0886, 0.7714, 0.0856], ["B", "8i", 0.0942, 0.6863, 0.4115], ["B", "8i", 0.1174, 0.1272, 0.6209], ["B", "8i", 0.2373, 0.2498, 0.4236], ["C", "2b", 0, 0, 0.5]], "relaxed_in": "r²SCAN", "before_relaxation": {"source": "a guess, made by putting other elements into another crystal's structure, and relaxing or resizing it with learned potentials", "space_group": "P-4n2", "cell": {"a": 8.797, "c": 5.043}, "sites": [["Li", "2a", 0, 0, 0], ["Li", "2c", 0, 0.5, 0.25], ["B", "8i", 0.0775, 0.2389, 0.9147], ["B", "8i", 0.0784, 0.3277, 0.5975], ["B", "8i", 0.0897, 0.7703, 0.0862], ["B", "8i", 0.0965, 0.688, 0.4105], ["B", "8i", 0.1148, 0.1247, 0.6308], ["B", "8i", 0.2363, 0.2505, 0.4187], ["C", "2b", 0, 0, 0.5]]}}, "notes_on_the_results": {"notes": ["The relaxed crystal is itself among the listed phases, one built by analogy with a form of Mg₂B₂₄C.", "No moments survive from a start with parallel spins.", "Its Fermi level lies about 0.7 eV below a gap of about 2.8 eV, with 4 holes between them for every 54 atoms."]}, "run_times": {"relaxation_and_ground_state": ["The learned potential PET-MAD, first guess at the structure, which DFT may not use (54 atoms): 12 s on 4 vCPUs (Intel Xeon).", "r²SCAN single point (54 atoms, 24 k-points, spin-polarised): 31 s on 4 vCPUs (Intel Xeon).", "r²SCAN single point, 3 runs (54 atoms): from 10 s (80 k-points, light settings) to 27 s (250 k-points) on 16 vCPUs (AMD EPYC), summing to 49 s.", "r²SCAN relaxation (54 atoms, 90 k-points, 8 steps): 27 s on 16 vCPUs (AMD EPYC).", "r²SCAN single point with band energies (54 atoms, 128 k-points, bands at 69 k-points): 24 s on 16 vCPUs (AMD EPYC).", "Together these used 30 vCPU-minutes."]}}